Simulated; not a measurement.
{"step": "CH3CH2CH2* → CH3CH2CH* + H*", "face": "PtSi(011)", "about": "Part of a network of reactions for the thermal atomic layer deposition of PtSi on itself. The slab was cut from the crystal at rev-vdW-DF2's lattice (a = 5.657, b = 3.626, c = 5.967 Å), and is 8.2 Å thick, with its lowest 50% of atoms held and Si outermost. In rev-vdW-DF2 it had the lowest surface energy of 37 endings of 9 low-index faces that aren't polar, each in its smallest cell, at chemical potentials midway between those of the film's equilibria with its two neighbouring solids. In rev-vdW-DF2's tests of this slab with Cl, CO and an adatom, a finer k-mesh than the energies' moved an energy of adsorption by up to 0.02 eV (1.4%), and more held layers by 0.11 eV (9.7%), where the percentages are of those energies' mean size.", "method": "Plane-wave PAW DFT in our DFT code. rev-vdW-DF2 made the structures and vibrations, from starts that learned potentials proposed, and r²SCAN+rVV10, optB88-vdW and RPBE are single points on those structures. optB88-vdW is close kin to rev-vdW-DF2, so their agreement shows little, and RPBE has no dispersion, so it binds large fragments too weakly. A star marks what is adsorbed. Each fragment is alone in its cell on a clean face, where a film that grows is crowded and rough. Energies are electronic, with no zero-point energy unless they say so. The slab is Pt48Si48, with its lowest 48 atoms held, in a cell of 1.58 nm² by 25 Å, with a dipole correction. Its k-mesh is 2×2 shifted for structures and 2×2 shifted for energies, which are extrapolated from a Gaussian smearing of 0.2 eV. Each energy had a search for lower electronic states. rev-vdW-DF2's also tested for a magnet, and the other methods have spin only where it found one. Wavenumbers are with the slab held still, so by the reduced mass the stretch of a bond to one of its atoms is too low, by up to about half where that atom is much the lighter. Reactants and products are each at their lowest found, and apart, from runs that aren't among those timed here. Atoms count as bonded within 1.22 times the sum of their covalent radii plus 0.1 Å, and hollows of different stacking aren't told apart.", "search": "The learned potential PET-MAD began 18 scans and 40 guesses with the bonds half made, and refined the lowest, which it also tried at 24 other places. Another learned potential climbed from 32 copies of the lowest tops. DFT tried 4 of the lowest paths, and a lower one may exist. Moves between sites and conformers are taken to be faster than the step. One calculator jumped between all these structures, which is the likely cause of any warning on its trajectory's energy.", "known_errors": ["Against 15 barriers of small molecules on Ru, Rh, Ir and NiAl, derived from measurements (three are those of functionals that match molecular beams, one of them RPBE), the mean absolute error was 0.41 eV (46% of the mean size) in rev-vdW-DF2, 0.50 (55%) in r²SCAN+rVV10, 0.35 (39%) in optB88-vdW and 0.16 (18%) in RPBE. On average rev-vdW-DF2 put the 7 from the gas 0.56 eV (77%) too low, the 5 splittings on the surface 0.29 eV (31%) too low and the 3 recombinations 0.28 eV (22%) too high. In rev-vdW-DF2, 29 differences between them of over 0.2 eV (0.87 on average) were 58% off, and 86% had the right sign. So rev-vdW-DF2 missed our pass mark (0.2 eV and 25%, with differences under 50% off and 85% right in sign). RPBE met it. Trends between faces are barely tested. No measured case had a halogen, a precursor or a large ligand, or was on Mo or a silicide.", "A random 162 steps were searched again on PET-MAD alone, about three times as hard and from another seed. In rev-vdW-DF2 its top was over 0.1 eV lower (about 14% of a typical barrier) in 24, and that much higher in 11. Only 10 of the lower ones were converged saddles that lead to the products, and those were at most 0.5 eV lower.", "As a test of the program alone, VASP made r²SCAN+rVV10 single points on the same structures for 1099 steps of smaller fragments without spin. Its barriers differed from our DFT code's by a mean 0.004 eV (0.6% of their mean size), and by at most 0.03."], "outcome": "The top is a saddle that was converged on DFT's forces, with a negative curvature along its mode. DFT relaxations from its two sides gave the structures before and after it. Those could stop at 0.05 eV/Å, so either may be a shelf and no true minimum.", "top_above_the_reactants_eV": {"rev-vdW-DF2": 1.71, "r²SCAN+rVV10": 1.82, "optB88-vdW": 1.78, "RPBE": 1.99, "range": "0.28 eV, 15% of their mean size (0.11 eV without RPBE)"}, "reaction_energy_eV": {"rev-vdW-DF2": 0.75, "r²SCAN+rVV10": 0.7, "optB88-vdW": 0.79, "RPBE": 0.96, "range": "0.26 eV, 32% of their mean size (0.09 eV without RPBE)", "signs": "agree"}, "rates": {"about": "By transition-state theory, at kT/h over the highest in free energy of the top and the two sides, with no tunnelling, diffusion or count of equivalent paths. Where two fragments meet, a constant is per site, and is to be multiplied by both coverages. The adsorbate's atoms vibrate harmonically on a rigid slab, with imaginary modes and those under 50 cm⁻¹ raised to that, which understates the entropy of what is loosely bound.", "°C": [200, 300, 400], "forward": {"rev-vdW-DF2_zero_point_change_to_the_top_eV": -0.15, "rev-vdW-DF2_prefactor_over_the_top_at_300_°C_per_s": "1.9e+12", "log10_rate_constant_per_s": {"rev-vdW-DF2": [-4.4, -1.4, 0.7], "r²SCAN+rVV10": [-5.5, -2.4, -0.1], "optB88-vdW": [-5.1, -2.0, 0.2], "RPBE": [-7.3, -3.9, -1.4], "range": [2.9, 2.5, 2.1], "range_without_RPBE": [1.1, 1.0, 0.8]}}, "backward": {"rev-vdW-DF2_zero_point_change_to_the_top_eV": -0.04, "rev-vdW-DF2_prefactor_over_the_top_at_300_°C_per_s": "6.4e+12", "log10_rate_constant_per_s": {"rev-vdW-DF2": [3.0, 4.7, 5.9], "r²SCAN+rVV10": [1.3, 3.3, 4.7], "optB88-vdW": [2.6, 4.4, 5.7], "RPBE": [2.2, 4.1, 5.4], "range": [1.7, 1.4, 1.2], "range_without_RPBE": [1.7, 1.4, 1.2]}}}, "in_rev-vdW-DF2": {"apart": {"CH3CH2CH2*": "C to 1 Si", "CH3CH2CH*": "C to 1 Pt and 1 Si", "H*": "H to 1 Si"}, "along_the_path": {"before": {"eV_against_the_top_on_the_structures_mesh": -1.68, "parting_C1–H3_Å": 1.1, "bonded": "C to 1 Si"}, "top": {"eV_against_the_top_on_the_structures_mesh": 0.0, "parting_C1–H3_Å": 1.87, "bonded": "C to 1 Pt and 1 Si; H to 1 Pt"}, "after": {"eV_against_the_top_on_the_structures_mesh": -0.12, "parting_C1–H3_Å": 2.47, "bonded": "C to 1 Pt and 1 Si; H to 1 Pt"}}, "at_the_top": {"bonds_to_the_slab_Å": {"C1–Si(s)": [1.85], "C1–Pt(s)": [2.46], "H3–Pt(s)": [1.65]}, "own_bonds_Å": {"C1–C4": 1.5, "C4–C7": 1.52}, "bader_charge_e": -0.61, "bader_charges_e": {"C1": -0.77, "C4": 0.06, "C7": 0.02}, "work_function_eV": {"clean": 5.07, "with_it": 4.69}, "d_band_centre_of_the_bonded_atoms_when_clean_eV": -3.52, "largest_move_of_a_slab_atom_Å": 0.25, "wavenumbers_cm-1": "580i 66 92 137 217 230 265 355 489 647 743 891 922 994 1037 1086 1189 1232 1322 1360 1391 1439 1440 1903 2886 2923 2926 2987 2999 3012", "structure_Å": "C1 0.00 0.00 1.36; H2 0.24 -0.88 1.97; H3 -1.53 -0.92 0.80; C4 -0.74 1.09 2.08; H5 -1.05 1.88 1.37; H6 0.00 1.57 2.75; C7 -1.94 0.61 2.90; H8 -2.72 0.20 2.24; H9 -1.65 -0.17 3.61; H10 -2.38 1.44 3.47; Pt(s) -0.89 -0.97 -0.72; Si(s) 1.18 0.28 -0.03"}}, "run_times": ["a search for a fragment's poses with the learned potential PET-MAD (106 atoms): 702 s on 16 vCPUs (Intel Xeon).", "a search for a step's saddles with the learned potential PET-MAD (106 atoms): 1,519 s on 16 vCPUs (AMD EPYC).", "rev-vdW-DF2 search for a saddle and its ends in our DFT code, with the learned potential PET-MAD choosing the steps, 2 runs (106 atoms): 723 to 4,185 s each on 16 vCPUs (AMD EPYC, Intel Xeon).", "rev-vdW-DF2 relaxation of a slab in our DFT code (96 atoms): 43 s on 16 vCPUs (AMD EPYC).", "rev-vdW-DF2 single point on a slab in our DFT code, with a search for lower electronic states, 3 runs (96 to 106 atoms): 25 to 921 s each on 16 vCPUs (AMD EPYC, Intel Xeon).", "r²SCAN+rVV10 single point on a slab in our DFT code, with a search for lower electronic states, 2 runs (96 to 106 atoms): 137 to 157 s each on 16 vCPUs (AMD EPYC).", "optB88-vdW single point on a slab in our DFT code, with a search for lower electronic states, 2 runs (96 to 106 atoms): 42 to 177 s each on 16 vCPUs (AMD EPYC, Intel Xeon).", "RPBE single point on a slab in our DFT code, with a search for lower electronic states, 2 runs (96 to 106 atoms): 25 to 45 s each on 16 vCPUs (AMD EPYC).", "searches for saddles and their ends with a learned potential, and not DFT (106 atoms): 28 s on one shared H100.", "rev-vdW-DF2 force constants of an adsorbate by finite differences in our DFT code, 2 runs (106 atoms): 574 to 820 s each on 16 vCPUs (AMD EPYC)."]}